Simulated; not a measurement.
{"formula": "K4BiIn3O8", "space_group": "R-3m", "property": "band gap", "method": {"name": "HSE06, without phonons or spin–orbit coupling, but for the values that name the coupling", "program": "dft", "known_error": "In our tests on 31 oxides and halides of Zn, Cd, Ga, In, Ge, Sn or Sb, HSE06's gap was nearly always narrower than the measured one, by 0.55 eV on average."}, "notes": ["Whether the gap is direct is left open, since the calculated cell is nearly 4 copies of a smaller one, whose bands it folds together.", "The change that spin–orbit coupling makes to the gap is from HSE06 made self-consistent with it."], "values": {"band_gap_eV": 2.64, "gap_type": null, "least_direct_gap_eV": null, "band_gap_with_spin_orbit_eV": 2.61}, "structure": {"cell": {"a": 6.778, "c": 18.389}, "sites": [["K", "3a", 0, 0, 0], ["K", "9e", 0.5, 0, 0], ["Bi", "3b", 0, 0, 0.5], ["In", "9d", 0.5, 0, 0.5], ["O", "6c", 0, 0, 0.2287], ["O", "18h", 0.158, 0.842, 0.1035]], "relaxed_in": "r²SCAN", "starting_structure": "a calculated one from the Alexandria database"}, "ground_state": {"method": "r²SCAN", "program": "dft", "energy_above_hull_meV_per_atom": 48, "band_gap_eV": 1.95, "band_gap_with_spin_orbit_eV": 1.93, "magnetic_order": "none"}, "run_times": {"this_property": ["HSE06 single point with band energies, 2 runs (16 atoms): 18 s (16 k-points, bands at 2 k-points) and 42 s (50 k-points, bands at 4 k-points) on 16 vCPUs (Intel Xeon).", "HSE06+SOC single point with band energies (16 atoms, 16 k-points, bands at 2 k-points): 3.1 min on 16 vCPUs (Intel Xeon).", "Together these used 66 vCPU-minutes."]}}